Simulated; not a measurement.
{"formula": "ScSn2", "space_group": "I4_1/amd", "property": "relaxed structure and formation energy", "method": {"name": "r²SCAN", "program": "dft", "known_error": "On alloys and other crystals with few anions or none in our tests, it missed measured formation enthalpies by 0.05 eV per atom and volumes by 1.5% on average."}, "notes": ["A learned potential took the relaxation's first steps, and DFT finished it. No distortion of lower symmetry was looked for, except any that an order of spins or orbitals brings, so the crystal may be unstable against one.", "The values with spin–orbit coupling rest on a further run, with no atom moved. All the others leave it out.", "The hull is built from a list of measured and predicted phases of these elements, in the same method. Most of those were relaxed by a learned potential and then loosely by DFT, which in a few left the potential's cell as it was.", "In our tests the cohesive energies of 22 transition metals missed by 0.4 eV per atom on average, and a compound carries its elements' errors in proportion.", "The states at the Fermi level are averaged over about 0.1 eV.", "A label such as Sn1 counts that element's sites, in the structure's order.", "r²SCAN puts grey tin, the reference for Sn, about 0.1 eV per atom too far below white tin, the metal (against the real difference in Mehl et al., arXiv:2010.07168). So a metal's formation energy can be about 0.1 eV too high for each Sn atom, as our fit to measured intermetallics also finds, with a wide scatter. That changes its energy above the hull only where elemental Sn is a competing phase."], "values": {"formation_energy_eV_per_atom": -0.473, "energy_above_hull_meV_per_atom": 0, "cohesive_energy_eV_per_atom": 3.99, "band_gap_eV": 0.0, "states_at_fermi_level_per_eV_per_atom": 0.47, "unenhanced_sommerfeld_coefficient_mJ_per_K2_per_mol_of_atoms": 1.12, "density_g_per_cm3": 6.64, "volume_Å3_per_atom": 23.52, "magnetic_order": "none", "formation_energy_with_spin_orbit_eV_per_atom": -0.473, "band_gap_with_spin_orbit_eV": 0.0, "states_at_fermi_level_with_spin_orbit_per_eV_per_atom": 0.48, "dimensions_of_bonding": 3, "is_polar": false, "nearest_neighbours_Å": {"Sn–Sn": 2.95, "Sc–Sn": 3.04}, "neighbours": {"Sc": "10 Sn (4 at 3.04, 4 at 3.19 and 2 at 3.33 Å)", "Sn1": "8 Sn (4 at 3.00 and 4 at 3.59 Å) and 4 Sc at 3.19 Å [distorted cuboctahedron]", "Sn2": "8 Sn (4 at 3.00 and 4 at 3.59 Å) and 4 Sc at 3.19 Å [distorted cuboctahedron]", "Sn3": "6 Sn (2 at 2.95 and 4 at 3.59 Å) and 6 Sc (4 at 3.04 and 2 at 3.33 Å) [distorted cuboctahedron]"}, "shortest_distances_of_other_pairs_Å": {"Sc–Sc": 3.74}, "lowest_mixture_of_other_formulas": [{"formula": "ScSn", "space_group": "I4_1/amd", "share_of_atoms": 0.667, "formation_energy_eV_per_atom": -0.695, "structure_is_by_analogy": true}, {"formula": "Sn", "share_of_atoms": 0.333}], "energy_above_that_mixture_meV_per_atom": -10}, "structure": {"origin_choice": 2, "cell": {"a": 4.241, "c": 31.386}, "sites": [["Sc", "8e", 0, 0.25, 0.0491], ["Sn", "4a", 0, 0.75, 0.125], ["Sn", "4b", 0, 0.25, 0.375], ["Sn", "8e", 0, 0.25, 0.2174]], "relaxed_in": "r²SCAN", "before_relaxation": {"source": "a measured one from the Crystallography Open Database", "space_group": "I4_1/amd", "origin_choice": 2, "cell": {"a": 4.233, "c": 31.039}, "sites": [["Sc", "8e", 0, 0.25, 0.0484], ["Sn", "4a", 0, 0.75, 0.125], ["Sn", "4b", 0, 0.25, 0.375], ["Sn", "8e", 0, 0.25, 0.2168]]}}, "measured": ["Measured at an unlisted temperature: a = 4.233 Å and c = 31.039 Å (Pani et al., Acta Crystallographica C, 1995; COD 2003934). The relaxed volume is 1.5% larger. In the measured cell, the relaxed fractional coordinates put every atom within 0.03 Å of its measured place."], "notes_on_the_results": {"notes": ["The formation energy is relative to hcp Sc (ferromagnetic in r²SCAN, unlike the real metal; the moments lower it by about 40 meV per atom) and grey Sn.", "Another structure of this formula, one built by analogy with a form of LuSn₂, in space group Cmcm, lies 1 meV per atom above the crystal, which counts as a tie, and has nearly the same volume.", "The relaxed crystal is itself among the listed phases, one from the Materials Project, and the Materials Project or the COD lists a sample in its space group.", "No lower state came from starting with parallel or opposed spins."]}, "run_times": {"relaxation_and_ground_state": ["The learned potential PET-MAD, first guess at the structure, which DFT may not use (12 atoms): 9 s on 4 vCPUs (AMD EPYC).", "r²SCAN single point, 10 runs (12 atoms): from 8 s (144 k-points, light settings) to 79 s (144 k-points, spin-polarised, light settings) on 4 vCPUs, summing to 6.7 min.", "r²SCAN single point (24 atoms, 72 k-points, spin-polarised, light settings): 9 s on one H100 GPU.", "r²SCAN single point (24 atoms, 100 k-points, spin-polarised, light settings): 67 s on 16 vCPUs (AMD EPYC).", "r²SCAN relaxation (12 atoms, 144 k-points, 4 steps): 16 s on 16 vCPUs (AMD EPYC).", "r²SCAN single point with band energies (12 atoms, 243 k-points, bands at 106 k-points): 51 s on 4 vCPUs (Intel Xeon Platinum 8375C).", "r²SCAN single point with density of states (12 atoms, 81 k-points, 648-point k-mesh for the density of states): 7 s on 16 vCPUs (AMD EPYC).", "r²SCAN+SOC single point with density of states (12 atoms, 81 k-points, 648-point k-mesh for the density of states): 8 s on one H100 GPU.", "Together these used 55 vCPU-minutes and 17 s of an H100."]}}